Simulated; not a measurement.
{"formula": "CaY3Al8", "space_group": "R3m", "property": "relaxed structure and formation energy", "method": {"name": "r²SCAN", "program": "dft", "known_error": "On alloys and other crystals with few anions or none in our tests, it missed measured formation enthalpies by 0.05 eV per atom and volumes by 1.5% on average. Its competing phases and elements may have used any of our builds. Put on one zero, their energies agreed within 0.13 meV per atom in nine of ten, but about one magnetic run in fifty ended in another state."}, "notes": ["A learned potential took the relaxation's first steps, and DFT finished it. No distortion of lower symmetry was looked for, except any that an order of spins or orbitals brings, so the crystal may be unstable against one.", "The hull is built from a list of measured and predicted phases of these elements, in the same method. Most of those were relaxed by a learned potential and then loosely by DFT, which in a few left the potential's cell as it was.", "In our tests the cohesive energies of 22 transition metals missed by 0.4 eV per atom on average, and a compound carries its elements' errors in proportion.", "The states at the Fermi level are averaged over about 0.1 eV.", "A label such as Y1 counts that element's sites, in the structure's order.", "The formation energy is relative to fcc Ca, hcp Y (ferromagnetic in r²SCAN, unlike the real metal; the moments lower that metal by about 40 meV per Y atom) and fcc Al.", "Our list of phases has no other structure of this formula, so none was compared."], "structure": {"cell": {"a": 5.573, "c": 27.282}, "sites": [["Ca", "3a", 0, 0, 0], ["Y", "3a", 0, 0, 0.1243], ["Y", "3a", 0, 0, 0.4998], ["Y", "3a", 0, 0, 0.6256], ["Al", "3a", 0, 0, 0.3125], ["Al", "3a", 0, 0, 0.8123], ["Al", "9b", 0.1662, 0.8338, 0.3967], ["Al", "9b", 0.1674, 0.8326, 0.8949]], "relaxed_in": "r²SCAN", "before_relaxation": {"source": "a calculated one from the Alexandria database", "space_group": "R3m", "cell": {"a": 5.584, "c": 27.44}, "sites": [["Ca", "3a", 0, 0, 0], ["Y", "3a", 0, 0, 0.1239], ["Y", "3a", 0, 0, 0.4997], ["Y", "3a", 0, 0, 0.6251], ["Al", "3a", 0, 0, 0.3123], ["Al", "3a", 0, 0, 0.8121], ["Al", "9b", 0.1661, 0.8339, 0.3966], ["Al", "9b", 0.1674, 0.8326, 0.8946]]}}, "values": {"formation_energy_eV_per_atom": -0.517, "energy_above_hull_meV_per_atom": 10, "cohesive_energy_eV_per_atom": 4.12, "band_gap_eV": 0.0, "states_at_fermi_level_per_eV_per_atom": 0.65, "unenhanced_sommerfeld_coefficient_mJ_per_K2_per_mol_of_atoms": 1.54, "density_g_per_cm3": 3.55, "volume_Å3_per_atom": 20.39, "magnetic_order": "none", "dimensions_of_bonding": 3, "is_polar": true, "nearest_neighbours_Å": {"Al–Al": 2.76, "Y–Al": 3.24, "Ca–Al": 3.27}, "neighbours": {"Ca": "12 Al (3 at 3.27, 6 at 3.28 and 3 at 3.29 Å) and 4 Y (1 at 3.39 and 3 at 3.41 Å)", "Y1": "12 Al (6 at 3.24, 3 at 3.25 and 3 at 3.27 Å), 1 Ca at 3.39 Å and 3 Y at 3.42 Å", "Y2": "12 Al (3 at 3.24, 6 at 3.26 and 3 at 3.27 Å) and 4 Y (3 at 3.42 and 1 at 3.43 Å)", "Y3": "12 Al (3 at 3.26, 3 at 3.27 and 6 at 3.29 Å), 3 Ca at 3.41 Å and 1 Y at 3.43 Å", "Al1": "6 Al at 2.80 Å, 3 Y at 3.26 Å and 3 Ca at 3.27 Å [icosahedron]", "Al2": "6 Al (3 at 2.76 and 3 at 2.77 Å) and 6 Y at 3.27 Å [icosahedron]", "Al3": "6 Al (1 at 2.76, 2 at 2.78 and 3 at 2.80 Å), 4 Y (3 at 3.24 and 1 at 3.27 Å) and 2 Ca at 3.28 Å [icosahedron]", "Al4": "6 Al (3 at 2.77 and 3 at 2.80 Å), 5 Y (1 at 3.25, 2 at 3.26 and 2 at 3.29 Å) and 1 Ca at 3.29 Å [icosahedron]"}, "lowest_mixture_of_other_formulas": [{"formula": "YAl2", "space_group": "Fd-3m", "share_of_atoms": 0.75, "formation_energy_eV_per_atom": -0.581, "structure_is_from": "the Materials Project"}, {"formula": "CaAl2", "space_group": "Fd-3m", "share_of_atoms": 0.25, "formation_energy_eV_per_atom": -0.363, "structure_is_from": "the Materials Project"}], "energy_above_that_mixture_meV_per_atom": 10}, "notes_on_the_results": {"notes": ["The relaxed crystal is itself among the listed phases, one from Alexandria.", "No lower state came from starting with parallel or opposed spins. The first, coarse run had moments, which died in the relaxation."]}, "run_times": {"relaxation_and_ground_state": ["The learned potential PET-MAD, first guess at the structure, which DFT may not use (12 atoms): 12 s on 4 vCPUs (AMD EPYC).", "r²SCAN single point, 8 runs (12 atoms): from 13 s (196 k-points, light settings) to 46 s (196 k-points, spin-polarised, light settings) on 4 vCPUs (AMD EPYC), summing to 4.2 min.", "r²SCAN single point, 2 runs (24 atoms, 98 k-points, spin-polarised, light settings): 13 to 14 s each on 16 vCPUs (AMD EPYC).", "r²SCAN relaxation, 3 runs (12 atoms): from 8 s (392 k-points, 3 steps) to 27 s (196 k-points, spin-polarised, 5 steps) on 16 vCPUs (AMD EPYC), summing to 61 s.", "r²SCAN single point with band energies (12 atoms, 196 k-points, bands at 98 k-points): 11 s on 16 vCPUs (AMD EPYC).", "Together these used 44 vCPU-minutes."]}}